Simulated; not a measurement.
{"subject": "Diffusion of Al in place of Ti, with one Ti vacancy, along the (113) twin boundary of TiSi2 (C54)", "series": ["Vacancies, alone or with a guest, diffusing along the (113) twin boundary of TiSi2 (C54), in which the moving element changes", "Diffusion of Al in place of Ti, with one Ti vacancy, along grain boundaries of TiSi2 (C54), in which the boundary changes"], "method": "Plane-wave PAW r²SCAN, at a cutoff of 360 eV, with no spin–orbit coupling, zero-point energy, tunnelling or entropy. The periodic cell has 144 sites and one defect, 8.3 Å from its images. Its size is fixed, as are the atoms at its second boundary, 14.3 Å away. The perfect crystal's cell has 96 sites, and meshes that are about as dense. A learned potential proposed the defect's forms and the hops between them, some of several atoms at once, within about 4.5 Å of the boundary. An optimiser of ours then relaxed on r²SCAN's forces the forms that might be lowest, and the forms and saddles of the lowest routes, aiming at 0.03 eV/Å, on 5 k-points and with a Gaussian smearing of 0.25 eV. Those runs had no spin. It passed by those of the host's hops that the potential, corrected by the case's DFT results, put about 0.3 eV or more under their route's top. For some lesser hop it found only a path that stays under the route's top, and no saddle. Hops in which atoms pass from site to site in a ring round the cell, or that take an antisite about half its width from the rest of the defect, were left out. Each relaxed hop was traced from end to end, in steps that move no atom by more than about 1 Å, so a short one may have no points but its ends and its top. No frequencies were calculated. Each energy is a single point on 28 k-points, with a search for lower electronic states, extrapolated from a smearing of 0.15 eV. There the program solves a few k-points and interpolates to the rest, and the search's trials take a coarser mesh. The other methods are such single points on r²SCAN's deciding structures, on 28 k-points, scaled to their own volume of TiSi2: PBEsol (330 eV, lengths × 0.996) and RPBE (330 eV, lengths × 1.0114). Lengths, charges and moments are r²SCAN's. A route is a chain of hops that carries Al on without end, at least partly along the named direction, and its migration barrier is its highest point over that defect's lowest form. A guest and its vacancy or extra atom travel together, within about half the cell's width, so routes on which they part are left out. Of the host's atoms only Ti was sent from site to site, so forms and routes with antisites weren't sought, though any that turned up count. They could raise or lower the barrier. Each migration barrier counts from the lowest state in its own cell, so where the boundary binds the mover it can have a higher one than the crystal and still carry more.", "known_errors": "In random cases without a gap, a second search, twice as hard and on another potential, changed the easiest direction's value by 0.03 eV on average (2% of the mean value), and by over 0.1 eV in 4 of 32, and the other direction's by 0.02 eV on average (1% of the mean value), and by over 0.1 eV in 3 of 32. In tests, mostly of metals' grain boundaries, a new search in a cell of about twice the area changed the easiest direction's value by 0.15 eV on average (8% of the mean value), and by over 0.1 eV in 7 of 12, and the other direction's by 0.13 eV on average (6% of the mean value), and by over 0.1 eV in 3 of 11. One ordered boundary or interface at 0 K isn't a real one, which is more disordered and has many routes. ", "lab_check": "Too few measurements could be compared to pass or fail our migration barriers in conducting compounds. The mean error of r²SCAN was 1.56 eV for 3 loosely measured activation energies of guests in films of TiN (205% of their size, with all of ours too high). Such measurements disagree widely, and a film may have open gaps between its grains.", "clean_boundary": {"method": "r²SCAN", "crystal": "C54", "disorientation_deg": 68.98, "energy_J_m2": 1.369, "excess_volume_A": 0.21, "roomiest_hole_radius_A": 2.13, "roomiest_hole_radius_in_the_bulk_A": 1.74, "repeat_in_coincidence_cells": 1, "found_by": "A search of 7,218 trials on interatomic potentials, ranked by the learned PET-MAD, varied the grains' slide, the boundary's number of atoms and its repeat, at the crystal's composition. r²SCAN relaxed the lowest candidates, and this is the lowest of those that ended soundly, or the simplest that ties with it. Another form lies within 3% of its energy."}, "doubts": ["At the boundary a lone Ti vacancy's lowest route passes through antisites in r²SCAN. Those weren't sought systematically beside the guest, so the guest's barrier may be too high, and its values don't compare with that vacancy's.", "Some of these results are doubtful; see the notes after them."], "in_the_perfect_crystal": [{"defect": "Al in place of Ti, with one Ti vacancy", "searched": {"PET-MAD": {"starts": 30, "forms": 17, "paths": 134}, "r²SCAN": {"forms": 10, "paths": 3, "further_tops_looked_at": 8}}, "forms": [{"form": "A", "Al": {"neighbours_A": {"Si": [2.58, 2.6, 2.6, 2.61, 2.81, 2.84, 2.86, 2.87, 2.91, 2.93], "Ti": [3.13, 3.15, 3.18, 3.26]}, "next_atom_beyond_those_A": 4.13, "Voronoi_volume_A3": 15.2, "from_the_nearest_Ti_site_A": 0.07, "Bader_charge_e": 1.77}, "emptiest_Ti_site_before_it_was_emptied": {"neighbours_A": {"Si": [2.55, 2.55, 2.55, 2.55, 2.74, 2.74, 2.74, 2.74, 2.78, 2.78], "Ti": [3.19, 3.19, 3.19, 3.19]}, "next_atom_beyond_those_A": 4.18, "Voronoi_volume_A3": 14.0}, "nearest_atom_to_that_site_now_A": 2.31, "Al_to_that_A": 4.59, "over_the_lowest_form_eV": {"r²SCAN": 0.0}}, {"form": "B", "Al": {"neighbours_A": {"Si": [2.61, 2.61, 2.61, 2.61, 2.84, 2.84, 2.84, 2.84, 2.89, 2.89], "Ti": [3.17, 3.18, 3.18, 3.18]}, "next_atom_beyond_those_A": 4.17, "Voronoi_volume_A3": 15.2, "from_the_nearest_Ti_site_A": 0.0, "Bader_charge_e": 1.77}, "emptiest_Ti_site_before_it_was_emptied": {"neighbours_A": {"Si": [2.55, 2.55, 2.55, 2.55, 2.74, 2.74, 2.74, 2.74, 2.78, 2.78], "Ti": [3.19, 3.19, 3.19, 3.19]}, "next_atom_beyond_those_A": 4.18, "Voronoi_volume_A3": 14.0}, "nearest_atom_to_that_site_now_A": 2.41, "Al_to_that_A": 8.52, "over_the_lowest_form_eV": {"r²SCAN": 0.04}}, {"form": "C", "Al": {"neighbours_A": {"Si": [2.58, 2.63, 2.64, 2.73, 2.79, 2.81, 2.84, 2.85, 2.9, 2.93], "Ti": [3.13, 3.13, 3.19, 3.25]}, "next_atom_beyond_those_A": 4.11, "Voronoi_volume_A3": 15.4, "from_the_nearest_Ti_site_A": 0.07, "Bader_charge_e": 1.72}, "emptiest_Ti_site_before_it_was_emptied": {"neighbours_A": {"Si": [2.55, 2.55, 2.55, 2.55, 2.74, 2.74, 2.74, 2.74, 2.78, 2.78], "Ti": [3.19, 3.19, 3.19, 3.19]}, "next_atom_beyond_those_A": 4.18, "Voronoi_volume_A3": 14.0}, "nearest_atom_to_that_site_now_A": 2.25, "Al_to_that_A": 4.82, "over_the_lowest_form_eV": {"r²SCAN": 0.15}}], "main_hops": [{"hop": 1, "between_forms": ["A", "A"], "atoms_that_move_A": [["Al", 4.53]], "Al_at_the_top": {"neighbours_A": {"Si": [2.43, 2.46, 2.69, 2.71, 2.75, 2.78]}, "next_atom_beyond_those_A": 3.32, "Voronoi_volume_A3": 19.1, "Bader_charge_e": 1.63}, "top": "A saddle that converged only to 0.10 eV/Å.", "top_over_its_two_ends_eV": {"r²SCAN": [3.07, 3.07]}, "top_over_the_lowest_form_eV": {"r²SCAN": 3.07}}, {"hop": 2, "between_forms": ["C", "A"], "atoms_that_move_A": [["Ti", 3.28]], "Ti_at_the_top": {"neighbours_A": {"Si": [2.52, 2.56, 2.58, 2.6, 2.65, 2.91, 2.97, 2.97]}, "next_atom_beyond_those_A": 3.4, "Voronoi_volume_A3": 18.2, "Bader_charge_e": 1.29}, "top_over_its_two_ends_eV": {"r²SCAN": [3.73, 3.87]}, "top_over_the_lowest_form_eV": {"r²SCAN": 3.87}}], "lowest_route_in_any_direction": {"hops_in_a_repeat": 8, "repeat_A": 4.88, "highest_hop": 2, "migration_barrier_eV": {"r²SCAN": 3.87, "PBEsol": 4.23, "RPBE": 3.77}}}], "at_the_boundary": [{"defect": "Al in place of Ti, with one Ti vacancy", "searched": {"PET-MAD": {"starts": 126, "forms": 218, "paths": 1029}, "r²SCAN": {"forms": 81, "paths": 30, "further_tops_looked_at": 74}}, "forms": [{"form": "A", "Al": {"height_A": 0.46, "neighbours_A": {"Si": [2.62, 2.66, 2.68, 2.69, 2.75, 2.85, 2.99], "Ti": [2.77, 2.84, 2.88]}, "next_atom_beyond_those_A": 3.37, "Voronoi_volume_A3": 16.7, "from_the_nearest_Ti_site_A": 1.38, "Bader_charge_e": 1.24}, "emptiest_Ti_site_before_it_was_emptied": {"height_A": 1.2, "neighbours_A": {"Si": [2.51, 2.51, 2.54, 2.63, 2.64, 2.65, 2.68, 2.86]}, "next_atom_beyond_those_A": 3.15, "Voronoi_volume_A3": 15.1}, "nearest_atom_to_that_site_now_A": 1.49, "Al_to_that_A": 3.77, "host_atoms_well_off_their_sites": 3, "over_the_lowest_form_eV": {"r²SCAN": 0.0}}, {"form": "B", "Al": {"height_A": 1.33, "neighbours_A": {"Si": [2.54, 2.55, 2.6, 2.68, 2.7, 2.71, 2.87, 3.09], "Ti": [2.98, 3.02]}, "next_atom_beyond_those_A": 3.26, "Voronoi_volume_A3": 16.4, "from_the_nearest_Ti_site_A": 0.29, "Bader_charge_e": 1.66}, "emptiest_Ti_site_before_it_was_emptied": {"height_A": 1.2, "neighbours_A": {"Si": [2.51, 2.51, 2.54, 2.63, 2.64, 2.65, 2.68, 2.86]}, "next_atom_beyond_those_A": 3.15, "Voronoi_volume_A3": 15.1}, "nearest_atom_to_that_site_now_A": 2.25, "Al_to_that_A": 4.61, "host_atoms_well_off_their_sites": 4, "over_the_lowest_form_eV": {"r²SCAN": 0.55}}, {"form": "C", "Al": {"height_A": 1.38, "neighbours_A": {"Si": [2.5, 2.5, 2.59, 2.62, 2.69, 2.82, 2.85, 2.9], "Ti": [3.03, 3.11]}, "next_atom_beyond_those_A": 3.19, "Voronoi_volume_A3": 16.2, "from_the_nearest_Ti_site_A": 0.28, "Bader_charge_e": 1.75}, "emptiest_Ti_site_before_it_was_emptied": {"height_A": 1.33, "neighbours_A": {"Si": [2.52, 2.55, 2.55, 2.57, 2.62, 2.8, 2.82, 2.86], "Ti": [3.13]}, "next_atom_beyond_those_A": 3.24, "Voronoi_volume_A3": 15.9}, "nearest_atom_to_that_site_now_A": 2.28, "Al_to_that_A": 3.39, "over_the_lowest_form_eV": {"r²SCAN": 0.87}}, {"form": "D", "Al": {"height_A": 0.71, "neighbours_A": {"Si": [2.37, 2.5, 2.59, 2.61, 2.72, 2.81], "Ti": [2.63, 2.93]}, "next_atom_beyond_those_A": 3.16, "Voronoi_volume_A3": 15.9, "from_the_nearest_Ti_site_A": 1.47, "Bader_charge_e": 1.6}, "emptiest_Ti_site_before_it_was_emptied": {"height_A": 1.2, "neighbours_A": {"Si": [2.51, 2.51, 2.54, 2.63, 2.64, 2.65, 2.68, 2.86]}, "next_atom_beyond_those_A": 3.15, "Voronoi_volume_A3": 15.1}, "nearest_atom_to_that_site_now_A": 2.25, "Al_to_that_A": 3.63, "host_atoms_well_off_their_sites": 2, "over_the_lowest_form_eV": {"r²SCAN": 0.99}}, {"form": "E", "Al": {"height_A": 0.63, "neighbours_A": {"Si": [2.58, 2.59, 2.66, 2.72, 2.72, 2.78, 2.79, 2.8, 2.84], "Ti": [2.99]}, "next_atom_beyond_those_A": 3.27, "Voronoi_volume_A3": 16.0, "from_the_nearest_Ti_site_A": 0.45, "Bader_charge_e": 1.68}, "emptiest_Ti_site_before_it_was_emptied": {"height_A": 1.2, "neighbours_A": {"Si": [2.51, 2.51, 2.54, 2.63, 2.64, 2.65, 2.68, 2.86]}, "next_atom_beyond_those_A": 3.15, "Voronoi_volume_A3": 15.1}, "nearest_atom_to_that_site_now_A": 1.69, "Al_to_that_A": 4.17, "host_atoms_well_off_their_sites": 1, "over_the_lowest_form_eV": {"r²SCAN": 1.25}}, {"form": "F", "Al": {"height_A": 1.26, "neighbours_A": {"Si": [2.51, 2.54, 2.56, 2.59, 2.68, 2.69, 2.85, 2.99], "Ti": [3.01, 3.07, 3.13]}, "next_atom_beyond_those_A": 3.43, "Voronoi_volume_A3": 15.5, "from_the_nearest_Ti_site_A": 0.45, "Bader_charge_e": 1.74}, "emptiest_Ti_site_before_it_was_emptied": {"height_A": 0.5, "neighbours_A": {"Si": [2.56, 2.58, 2.63, 2.65, 2.66, 2.7, 2.73, 2.8, 2.91, 2.96]}, "next_atom_beyond_those_A": 3.24, "Voronoi_volume_A3": 15.3}, "nearest_atom_to_that_site_now_A": 2.21, "Al_to_that_A": 4.35, "host_atoms_well_off_their_sites": 1, "over_the_lowest_form_eV": {"r²SCAN": 1.3}}, {"form": "G", "Al": {"height_A": 1.23, "neighbours_A": {"Si": [2.56, 2.56, 2.57, 2.57, 2.69, 2.79, 2.84, 2.94, 3.0], "Ti": [2.92, 3.02, 3.15]}, "next_atom_beyond_those_A": 3.6, "Voronoi_volume_A3": 15.4, "from_the_nearest_Ti_site_A": 0.58, "Bader_charge_e": 1.7}, "emptiest_Ti_site_before_it_was_emptied": {"height_A": 0.5, "neighbours_A": {"Si": [2.56, 2.58, 2.63, 2.65, 2.66, 2.7, 2.73, 2.8, 2.91, 2.96]}, "next_atom_beyond_those_A": 3.24, "Voronoi_volume_A3": 15.3}, "nearest_atom_to_that_site_now_A": 2.13, "Al_to_that_A": 4.22, "host_atoms_well_off_their_sites": 2, "over_the_lowest_form_eV": {"r²SCAN": 1.32}}, {"form": "H", "Al": {"height_A": 0.64, "neighbours_A": {"Si": [2.4, 2.41, 2.45, 2.46, 2.6]}, "next_atom_beyond_those_A": 2.92, "Voronoi_volume_A3": 17.1, "from_the_nearest_Ti_site_A": 2.36, "Bader_charge_e": 1.9}, "emptiest_Ti_site_before_it_was_emptied": {"height_A": 1.2, "neighbours_A": {"Si": [2.51, 2.51, 2.54, 2.63, 2.64, 2.65, 2.68, 2.86]}, "next_atom_beyond_those_A": 3.15, "Voronoi_volume_A3": 15.1}, "nearest_atom_to_that_site_now_A": 1.92, "Al_to_that_A": 2.86, "host_atoms_well_off_their_sites": 1, "over_the_lowest_form_eV": {"r²SCAN": 1.76}}, {"form": "I", "Al": {"height_A": 1.48, "neighbours_A": {"Si": [2.43, 2.54, 2.56, 2.6, 2.73, 2.82, 2.92, 2.95], "Ti": [2.89, 2.94]}, "next_atom_beyond_those_A": 3.16, "Voronoi_volume_A3": 15.5, "from_the_nearest_Ti_site_A": 0.48, "Bader_charge_e": 1.71}, "emptiest_Ti_site_before_it_was_emptied": {"height_A": 3.54, "neighbours_A": {"Si": [2.45, 2.52, 2.54, 2.56, 2.73, 2.74, 2.78, 2.79, 2.8, 2.81]}, "next_atom_beyond_those_A": 3.15, "Voronoi_volume_A3": 14.0}, "nearest_atom_to_that_site_now_A": 2.15, "Al_to_that_A": 4.67, "host_atoms_well_off_their_sites": 2, "over_the_lowest_form_eV": {"r²SCAN": 1.96}}], "main_hops": [{"hop": 1, "between_forms": ["B", "D"], "atoms_that_move_A": [["Al", 3.54], ["Si", 1.02]], "Al_at_the_top": {"height_A": 0.51, "neighbours_A": {"Si": [2.32, 2.34, 2.4]}, "next_atom_beyond_those_A": 2.67, "Voronoi_volume_A3": 17.5, "Bader_charge_e": 1.58}, "top_over_its_two_ends_eV": {"r²SCAN": [1.02, 0.58]}, "top_over_the_lowest_form_eV": {"r²SCAN": 1.57}}, {"hop": 2, "between_forms": ["E", "H"], "atoms_that_move_A": [["Al", 1.93], ["Si", 1.47]], "Al_at_the_top": {"height_A": 0.58, "neighbours_A": {"Si": [2.34, 2.36, 2.38, 2.56, 2.73]}, "next_atom_beyond_those_A": 3.12, "Voronoi_volume_A3": 17.5, "Bader_charge_e": 1.88}, "top_over_its_two_ends_eV": {"r²SCAN": [1.07, 0.56]}, "top_over_the_lowest_form_eV": {"r²SCAN": 2.32}}, {"hop": 3, "between_forms": ["one that isn't listed", "one that isn't listed"], "atoms_that_move_A": [["Ti", 3.2], ["Si", 0.81]], "Ti_at_the_top": {"height_A": 0.35, "neighbours_A": {"Si": [2.39, 2.44, 2.44, 2.54, 2.79]}, "next_atom_beyond_those_A": 3.11, "Voronoi_volume_A3": 19.6, "Bader_charge_e": 1.19}, "top_over_the_lowest_form_eV": {"r²SCAN": 3.5}}, {"hop": 4, "between_forms": ["G", "C"], "atoms_that_move_A": [["Ti", 3.31], ["Si", 1.3], ["Si", 0.87], ["Si", 0.85]], "Ti_at_the_top": {"height_A": 0.31, "neighbours_A": {"Si": [2.42, 2.45, 2.49, 2.59]}, "next_atom_beyond_those_A": 2.96, "Voronoi_volume_A3": 19.7, "Bader_charge_e": 1.22}, "top_over_its_two_ends_eV": {"r²SCAN": [2.19, 2.64]}, "top_over_the_lowest_form_eV": {"r²SCAN": 3.51}}, {"hop": 5, "between_forms": ["one that isn't listed", "one that isn't listed"], "atoms_that_move_A": [["Ti", 2.99]], "Ti_at_the_top": {"height_A": 1.5, "neighbours_A": {"Si": [2.46, 2.5, 2.56, 2.58, 2.68, 2.7], "Ti": [2.89]}, "next_atom_beyond_those_A": 3.24, "Voronoi_volume_A3": 17.9, "Bader_charge_e": 1.22}, "top_over_the_lowest_form_eV": {"r²SCAN": 3.61}}, {"hop": 6, "between_forms": ["one that isn't listed", "one that isn't listed"], "atoms_that_move_A": [["Ti", 2.7], ["Si", 1.35], ["Si", 1.15], ["Si", 0.87]], "Ti_at_the_top": {"height_A": 1.36, "neighbours_A": {"Si": [2.41, 2.43, 2.51, 2.61, 2.78, 2.8, 2.88]}, "next_atom_beyond_those_A": 3.15, "Voronoi_volume_A3": 16.9, "Bader_charge_e": 1.25}, "top_over_the_lowest_form_eV": {"r²SCAN": 3.62}}, {"hop": 7, "between_forms": ["F", "I"], "atoms_that_move_A": [["Ti", 3.27], ["Si", 1.72], ["Si", 1.21], ["Si", 1.05]], "Ti_at_the_top": {"height_A": 1.71, "neighbours_A": {"Si": [2.5, 2.5, 2.51, 2.56, 2.59, 2.6]}, "next_atom_beyond_those_A": 2.99, "Voronoi_volume_A3": 16.9, "Bader_charge_e": 1.25}, "top_over_its_two_ends_eV": {"r²SCAN": [2.38, 1.73]}, "top_over_the_lowest_form_eV": {"r²SCAN": 3.68}}], "lowest_route_along_[1-10]": {"highest_hop": 4, "migration_barrier_eV": {"r²SCAN": 3.51, "PBEsol": 3.72, "RPBE": 3.35}}, "lowest_route_along_the_normal_to_[1-10]": {"highest_hop": 7, "migration_barrier_eV": {"r²SCAN": 3.68, "PBEsol": 3.77, "RPBE": 3.39}}}], "result": {"in the perfect crystal": {"migration_barrier_eV": {"r²SCAN": 3.87, "PBEsol": 4.23, "RPBE": 3.77}}, "along [1-10]": {"migration_barrier_eV": {"r²SCAN": 3.51, "PBEsol": 3.72, "RPBE": 3.35}}, "along the normal to [1-10]": {"migration_barrier_eV": {"r²SCAN": 3.68, "PBEsol": 3.77, "RPBE": 3.39}}, "segregation_energy_eV_negative_if_bound": {"r²SCAN": -3.29, "PBEsol": -3.19, "RPBE": -2.99}, "easiest_top_over_the_lowest_state_in_the_perfect_crystal_eV": {"r²SCAN": 0.22, "PBEsol": 0.53, "RPBE": 0.36}, "easiest_direction_less_the_perfect_crystal_eV": {"r²SCAN": -0.36, "PBEsol": -0.51, "RPBE": -0.42}, "agreement": "The methods agree on the sign. In r²SCAN, PBEsol and RPBE the migration barrier is lower along the boundary. They span 0.15 eV, or 29% of the largest.", "with_the_segregation_energy_counted": {"about": "That difference plus the segregation energy is the change in the activation energy of the flux that this defect carries, while it's dilute and in equilibrium with the perfect crystal. A strongly bound one soon fills its sites, and then gains less. Another defect may carry more.", "easiest_direction_less_the_perfect_crystal_eV": {"r²SCAN": -3.65, "PBEsol": -3.7, "RPBE": -3.41}, "agreement": "The methods agree on the sign. In r²SCAN, PBEsol and RPBE that flux has a lower activation energy along the boundary. They span 0.29 eV, or 8% of the largest."}, "log10_rates": {"about": "The common logarithm of (kT/h) exp(−E/kT), per second, with that migration barrier as E. The prefactor is assumed, and entropies and correlation are left out, so it may be off by a few powers of ten. It's for a defect that is already there.", "at_100_C": {"easiest direction": {"r²SCAN": -34.5, "PBEsol": -37.4, "RPBE": -32.4, "spread": 5.0}, "perfect crystal": {"r²SCAN": -39.4, "PBEsol": -44.2, "RPBE": -38.0, "spread": 6.2}}, "at_400_C": {"easiest direction": {"r²SCAN": -13.1, "PBEsol": -14.7, "RPBE": -11.9, "spread": 2.8}, "perfect crystal": {"r²SCAN": -15.8, "PBEsol": -18.5, "RPBE": -15.1, "spread": 3.4}}}}, "structures": {"of": "Al in place of Ti, with one Ti vacancy, at the boundary, relaxed in r²SCAN", "cell_A": [[9.5151, 0.0, 0.0], [3.6002, 7.5218, 0.0], [0.0, 0.0, 28.5201]], "boundary_at_z_A": 14.26, "symbols": "Si Si Si Si Si Si Si Si Si Si Si Si Ti Ti Ti Ti Ti Ti Ti Ti Si Si Si Si Si Si Si Si Si Si Si Si Si Si Si Si Si Si Si Si Si Si Si Si Si Si Si Si Si Si Si Si Si Si Si Si Si Si Si Si Si Si Si Si Si Si Si Si Si Si Si Si Si Si Si Si Si Si Si Si Si Si Si Si Si Si Si Si Si Si Si Si Si Si Si Si Si Si Si Si Si Si Si Si Ti Ti Ti Ti Ti Ti Ti Ti Ti Ti Ti Ti Ti Ti Ti Ti Ti Ti Ti Ti Ti Ti Ti Ti Ti Ti Ti Ti Ti Ti Ti Ti Ti Ti Ti Ti Ti Ti Al", "lowest_form_A": [[0.09, 6.03, 0.62], [2.33, 2.71, 0.8], [2.41, 7.12, 0.99], [1.09, 3.11, 26.73], [-0.12, 5.99, 26.88], [1.19, 0.91, 28.02], [4.85, 6.03, 0.62], [7.09, 2.71, 0.8], [7.17, 7.12, 0.99], [5.85, 3.11, 26.73], [4.64, 5.99, 26.88], [5.94, 0.91, 28.02], [-0.02, 3.61, 1.32], [1.09, 0.76, 1.96], [3.6, 1.86, 27.32], [2.4, 4.92, 28.02], [4.74, 3.61, 1.32], [5.85, 0.76, 1.96], [8.36, 1.86, 27.32], [7.16, 4.92, 28.02], [2.35, 4.87, 2.14], [3.52, 1.9, 2.77], [0.04, 5.93, 3.02], [1.17, 3.08, 3.52], [1.13, 0.72, 4.5], [1.17, 5.34, 5.14], [3.58, 1.82, 5.27], [3.6, 6.45, 5.86], [3.54, 4.14, 6.86], [-0.05, 1.22, 7.44], [1.24, 5.25, 7.64], [2.42, 2.33, 8.19], [2.32, 0.02, 9.22], [2.38, 4.66, 9.82], [-0.0, 1.13, 9.93], [0.07, 5.72, 10.62], [0.09, 3.38, 11.5], [1.13, 0.45, 12.01], [2.46, 4.48, 12.38], [3.76, 1.58, 12.62], [3.63, 6.14, 13.91], [3.64, 1.58, 14.91], [1.08, 4.9, 14.82], [0.62, 0.67, 15.4], [1.27, 2.74, 16.37], [0.0, 5.55, 16.95], [3.54, 1.54, 17.31], [2.38, 4.5, 17.76], [2.45, 6.81, 18.74], [2.38, 2.21, 19.38], [-0.01, 5.69, 19.5], [-0.03, 1.09, 20.1], [0.04, 3.4, 21.09], [3.63, 6.31, 21.67], [2.36, 2.3, 21.88], [1.18, 5.2, 22.43], [1.26, 7.51, 23.43], [1.23, 2.9, 24.06], [3.56, 6.43, 24.19], [3.54, 1.8, 24.78], [3.61, 4.06, 25.82], [2.39, 7.05, 26.36], [7.11, 4.87, 2.14], [8.28, 1.9, 2.77], [4.8, 5.93, 3.02], [5.92, 3.08, 3.52], [5.89, 0.72, 4.5], [5.93, 5.34, 5.14], [8.34, 1.82, 5.28], [8.36, 6.44, 5.86], [8.3, 4.13, 6.87], [4.71, 1.2, 7.43], [5.99, 5.24, 7.64], [7.17, 2.32, 8.22], [7.1, -0.0, 9.23], [7.14, 4.62, 9.82], [4.77, 1.11, 9.91], [4.82, 5.76, 10.63], [4.77, 3.44, 11.53], [5.89, 0.32, 11.99], [6.99, 4.42, 12.36], [8.41, 2.11, 13.15], [5.99, 7.21, 13.89], [1.44, 7.4, 13.85], [5.92, 4.86, 14.86], [5.78, 0.4, 15.49], [6.04, 2.66, 16.36], [4.81, 5.63, 16.98], [8.28, 1.58, 17.12], [7.14, 4.49, 17.7], [7.22, 6.79, 18.74], [7.2, 2.18, 19.32], [4.75, 5.71, 19.5], [4.73, 1.09, 20.1], [4.8, 3.41, 21.08], [8.39, 6.3, 21.67], [7.11, 2.31, 21.85], [5.94, 5.2, 22.42], [6.02, 7.51, 23.43], [5.99, 2.9, 24.05], [8.32, 6.43, 24.19], [8.3, 1.8, 24.78], [8.37, 4.06, 25.82], [7.15, 7.05, 26.36], [2.39, 7.06, 3.68], [3.53, 4.17, 4.32], [1.19, 2.97, 6.06], [2.35, 0.08, 6.65], [3.6, 6.39, 8.43], [0.01, 3.5, 9.0], [2.4, 2.31, 10.72], [2.44, 6.92, 11.46], [1.35, 2.58, 13.72], [3.52, 3.99, 15.5], [2.38, 6.68, 16.2], [1.19, 0.46, 17.94], [0.02, 3.34, 18.53], [2.4, 4.56, 20.29], [1.22, 7.46, 20.88], [0.0, 1.15, 22.64], [3.59, 4.06, 23.24], [1.23, 5.25, 24.97], [1.19, 0.7, 25.58], [7.15, 7.06, 3.68], [8.29, 4.17, 4.32], [5.95, 2.97, 6.07], [7.12, 0.08, 6.66], [8.36, 6.37, 8.43], [4.76, 3.49, 9.0], [7.16, 2.27, 10.78], [7.15, 6.85, 11.39], [5.94, 2.52, 13.74], [8.32, 3.72, 15.46], [7.18, 6.74, 16.18], [5.95, 0.42, 17.97], [4.8, 3.35, 18.52], [7.16, 4.55, 20.28], [5.98, 7.46, 20.88], [4.76, 1.15, 22.64], [8.34, 4.06, 23.25], [5.99, 5.25, 24.96], [5.95, 0.7, 25.58], [8.43, 6.07, 13.8]], "top_of_the_easiest_route_A": [[0.09, 6.03, 0.62], [2.33, 2.71, 0.8], [2.41, 7.12, 0.99], [1.09, 3.11, 26.73], [-0.12, 5.99, 26.88], [1.19, 0.91, 28.02], [4.85, 6.03, 0.62], [7.09, 2.71, 0.8], [7.17, 7.12, 0.99], [5.85, 3.11, 26.73], [4.64, 5.99, 26.88], [5.94, 0.91, 28.02], [-0.02, 3.61, 1.32], [1.09, 0.76, 1.96], [3.6, 1.86, 27.32], [2.4, 4.92, 28.02], [4.74, 3.61, 1.32], [5.85, 0.76, 1.96], [8.36, 1.86, 27.32], [7.16, 4.92, 28.02], [2.36, 4.86, 2.13], [3.53, 1.89, 2.75], [0.05, 5.92, 3.01], [1.18, 3.07, 3.5], [1.15, 0.71, 4.49], [1.19, 5.3, 5.12], [3.6, 1.81, 5.25], [3.63, 6.41, 5.83], [3.56, 4.1, 6.84], [-0.02, 1.17, 7.42], [1.28, 5.18, 7.61], [2.45, 2.29, 8.16], [2.38, -0.04, 9.15], [2.41, 4.57, 9.82], [0.1, 1.01, 9.95], [0.13, 5.65, 10.42], [-0.02, 3.25, 11.55], [1.28, 0.42, 12.17], [2.85, 4.27, 12.54], [3.76, 1.61, 12.7], [2.78, 6.36, 13.89], [3.25, 1.56, 14.96], [1.04, 4.83, 15.17], [1.34, 0.04, 14.86], [1.28, 2.71, 16.43], [-0.14, 5.62, 17.06], [3.54, 1.61, 17.31], [2.34, 4.5, 17.76], [2.41, 6.84, 18.8], [2.37, 2.22, 19.4], [-0.04, 5.74, 19.56], [-0.04, 1.11, 20.1], [0.02, 3.43, 21.13], [3.61, 6.33, 21.7], [2.34, 2.32, 21.89], [1.16, 5.22, 22.45], [1.25, 7.53, 23.46], [1.22, 2.91, 24.08], [3.56, 6.44, 24.21], [3.53, 1.81, 24.79], [3.6, 4.07, 25.83], [2.39, 7.06, 26.38], [7.12, 4.87, 2.13], [8.29, 1.89, 2.76], [4.8, 5.92, 3.01], [5.94, 3.06, 3.5], [5.91, 0.71, 4.49], [5.96, 5.31, 5.1], [8.36, 1.79, 5.26], [8.39, 6.41, 5.82], [8.35, 4.1, 6.84], [4.75, 1.19, 7.38], [5.99, 5.21, 7.56], [7.21, 2.28, 8.15], [7.16, -0.01, 9.18], [7.19, 4.56, 9.61], [4.84, 1.09, 9.87], [4.87, 5.68, 10.5], [4.94, 3.36, 11.56], [6.04, 0.3, 11.9], [7.16, 4.52, 11.98], [8.47, 1.25, 12.7], [8.07, 7.04, 13.8], [8.85, 1.33, 15.06], [6.02, 4.75, 15.27], [6.15, 0.4, 15.36], [5.89, 2.62, 16.31], [4.71, 5.65, 17.08], [8.2, 1.64, 17.34], [7.22, 4.46, 17.69], [7.16, 6.8, 18.76], [7.12, 2.22, 19.45], [4.74, 5.72, 19.54], [4.7, 1.11, 20.12], [4.78, 3.42, 21.11], [8.36, 6.34, 21.7], [7.1, 2.32, 21.91], [5.92, 5.22, 22.44], [6.01, 7.53, 23.45], [5.97, 2.91, 24.08], [8.31, 6.44, 24.21], [8.29, 1.81, 24.79], [8.36, 4.06, 25.84], [7.14, 7.06, 26.38], [2.4, 7.04, 3.67], [3.55, 4.15, 4.29], [1.21, 2.94, 6.05], [2.38, 0.04, 6.61], [3.62, 6.34, 8.39], [0.05, 3.4, 9.0], [2.46, 2.2, 10.71], [2.47, 6.71, 11.37], [1.2, 2.64, 13.76], [3.52, 4.02, 15.49], [2.35, 6.74, 16.31], [1.15, 0.5, 17.9], [0.02, 3.38, 18.6], [2.37, 4.58, 20.31], [1.21, 7.49, 20.93], [-0.01, 1.16, 22.66], [3.57, 4.08, 23.26], [1.23, 5.26, 24.98], [1.18, 0.7, 25.59], [7.16, 7.05, 3.66], [8.31, 4.15, 4.3], [5.97, 2.95, 6.03], [7.14, 0.03, 6.62], [8.4, 6.36, 8.35], [4.8, 3.45, 8.97], [7.22, 2.23, 10.7], [7.24, 6.89, 11.28], [5.1, 5.58, 13.06], [7.58, 3.17, 13.95], [7.13, 6.85, 16.21], [5.92, 0.51, 17.96], [4.81, 3.37, 18.56], [7.13, 4.6, 20.31], [5.96, 7.49, 20.9], [4.75, 1.17, 22.66], [8.33, 4.08, 23.27], [5.99, 5.26, 24.98], [5.94, 0.7, 25.59], [0.3, 5.37, 12.87]]}, "notes_on_the_results": {"doubts": ["For Al in place of Ti, with one Ti vacancy, at the boundary: its route along the normal to [1-10] passes a form with an atom on another element's site, and such routes weren't sought systematically.", "For Al in place of Ti, with one Ti vacancy, at the boundary: its highest hop along [1-10] moves 4 atoms at once, by 6.3 Å in all, in a cell only 8.3 Å wide, so its barrier may depend on that width.", "For Al in place of Ti, with one Ti vacancy, at the boundary: its highest hop along the normal to [1-10] moves 4 atoms at once, by 7.2 Å in all, in a cell only 8.3 Å wide, so its barrier may depend on that width."]}, "run_times": ["search for forms and paths on the learned potential PET-MAD, 3 runs (143 atoms): 19 to 6,191 s each on 16 vCPUs (AMD EPYC).", "r²SCAN relaxations of forms, paths and saddles in the DFT code, 33 runs (143 atoms): 9 to 282 s each on one H100.", "force constants on the learned potential PET-MAD, from which DFT's optimiser starts, 22 runs (143 atoms): 37 to 473 s each on 8 vCPUs (AMD EPYC, AMD EPYC 9755, Intel Xeon).", "search for forms and paths on the learned potential PET-MAD, 35 runs (95 to 143 atoms): 3 to 3,428 s each on 8 vCPUs (AMD EPYC, Intel Xeon).", "r²SCAN single point, with a search for lower electronic states, in the DFT code, 16 runs (143 atoms): 28 to 45 s each on one H100.", "PBEsol stresses of the perfect crystal, for its lattice, in the DFT code (6 atoms): 76 s on 16 vCPUs (AMD EPYC).", "PBEsol single point, with a search for lower electronic states, in the DFT code, 5 runs (143 to 144 atoms): 20 to 33 s each on one H100.", "RPBE stresses of the perfect crystal, for its lattice, in the DFT code (6 atoms): 59 s on 16 vCPUs (AMD EPYC).", "RPBE single point, with a search for lower electronic states, in the DFT code, 5 runs (143 to 144 atoms): 17 to 31 s each on one H100.", "r²SCAN single point, with a search for lower electronic states, in the DFT code (144 atoms): 26 s on one H200.", "r²SCAN relaxations of forms, paths and saddles in the DFT code, 9 runs (95 atoms): 125 to 1,899 s each on 8 vCPUs (AMD EPYC, AMD EPYC 9755).", "r²SCAN single point, with a search for lower electronic states, in the DFT code, 6 runs (95 to 96 atoms): 278 to 462 s each on 8 vCPUs (AMD EPYC, AMD EPYC 9755).", "PBEsol single point, with a search for lower electronic states, in the DFT code, 4 runs (95 to 96 atoms): 115 to 177 s each on 8 vCPUs (AMD EPYC, Intel Xeon).", "RPBE single point, with a search for lower electronic states, in the DFT code, 4 runs (95 to 96 atoms): 99 to 152 s each on 8 vCPUs (AMD EPYC, AMD EPYC 9755)."]}